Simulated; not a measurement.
{"formula": "TlYCrBr6", "space_group": "C2", "property": "effective masses", "method": {"name": "r²SCAN+U+rVV10 without spin–orbit coupling or phonons, as the bare bands' conductivity masses, averaged over each edge's carriers at 300 K", "program": "The DFT code and BoltzTraP2 26.3.1"}, "notes": ["A carrier's mass is the harmonic mean over directions.", "The distance to the next band is the least at one k-point, among the states within 0.1 eV of the edge.", "A density-of-states mass is that of one band with both spins which would hold as many carriers.", "Spin–orbit coupling on its heavy atoms can change the masses markedly.", "The moments are held in their order, which a real crystal may have lost at 300 K. Another order, even of nearly the same energy, can halve or double a heavy mass.", "These masses can depend strongly on the U, and with the same U two codes differed by a quarter in one of our tests. Real carriers in such a crystal may hop as small polarons, which are left out.", "Coordinates of k are in the reciprocal axes of the conventional cell.", "The remaining notes are on the crystal's structure and ground state.", "In our tests on five chlorides and bromides, the gap in r²SCAN with a U was up to 1.5 eV too narrow.", "r²SCAN+U+rVV10 can choose the wrong magnetic order, or give one to a crystal that really has none.", "With a U, an order of the d orbitals can distort a crystal far more than it really does."], "caution": "Some of these results are doubtful; see the notes after them.", "structure": {"cell": {"a": 7.278, "b": 11.855, "c": 7.02, "beta": 93.42}, "sites": [["Tl", "2a", 0, 0, 0], ["Y", "2b", 0, 0.3302, 0.5], ["Cr", "2b", 0, 0.6707, 0.5], ["Br", "4c", 0.1233, 0.5156, 0.7267], ["Br", "4c", 0.1784, 0.8197, 0.7042], ["Br", "4c", 0.1897, 0.1897, 0.7512]], "relaxed_in": "r²SCAN+U+rVV10 (U = 1 eV on Cr)", "starting_structure": "a calculated one from the Alexandria database"}, "values": {"electron_mass_mₑ": 5.3, "electron_masses_by_direction_mₑ": {"at 7° from [101]": 2.3, "along b": 9.9, "at 5° from [10−1]": 29}, "electron_density_of_states_mass_mₑ": 8.4, "effective_density_of_conduction_states_at_300_K_per_cm3": 6.1e+20, "conduction_bottom_at": "near k = (0.28, 1, −0.43)", "distance_to_the_next_conduction_band_of_its_spin_eV": 1.47, "distance_to_the_conduction_bottom_of_the_other_spin_eV": 1.42, "hole_mass_mₑ": 5.4, "hole_masses_by_direction_mₑ": {"at 5° from [10−1]": 2.3, "along b": 12, "at 3° from [101]": 43}, "hole_density_of_states_mass_mₑ": 5.4, "effective_density_of_valence_states_at_300_K_per_cm3": 3.1e+20, "valence_top_at": "near k = (0.21, 0.04, −0.37)", "distance_to_the_next_valence_band_of_its_spin_eV": 0.81, "distance_to_the_valence_top_of_the_other_spin_eV": 1.12}, "ground_state": {"method": "r²SCAN+U+rVV10", "program": "dft", "energy_above_hull_meV_per_atom": 44, "magnetic_order": "ferromagnetic", "kind_of_order_is_decided_in_this_method": false}, "notes_on_the_results": {"notes": ["The gap of these bands, 1.40 eV, is well under HSE06's, 2.89, but HSE06 can overstate the gaps of such compounds, so either may be the nearer.", "The remaining notes are on the crystal's structure and ground state.", "The crystal's relaxation began in space group P312 with 9 atoms in the primitive cell, and didn't keep that symmetry.", "The magnetic order is undecided, since the lowest states are too close to rank with confidence.", "The gap depends on the order: in r²SCAN+U+rVV10 and on the same k-points, another state, with opposed spins and no net moment, has a gap that is 0.11 eV wider."], "on_the_method": {"known_error": "We have no test on magnets or on bands as narrow as its electrons' and holes', whose masses depend strongly on the functional and the U, and whose real carriers often hop as small polarons."}}, "run_times": {"this_property": ["r²SCAN+U+rVV10 single point with band energies, 6 runs (9 atoms, 128 k-points, spin-polarised): from 21 s (bands at 2 k-points) to 91 s (bands at 320 k-points) on 16 vCPUs (Intel Xeon), summing to 5.4 min.", "BoltzTraP2, band interpolation and Boltzmann transport (9 atoms, 2 bands, 553 irreducible k-points): 3 s on 4 vCPUs (AMD EPYC).", "Together these used 86 vCPU-minutes."]}}